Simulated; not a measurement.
{"formula": "LaScGa2Al2", "space_group": "P-3m1", "property": "surface energy and work function", "of": {"face": "(0 0 0 1)", "terminations": ["GaAl, with Sc at 1.53 Å beneath it as cut", "La, with GaAl at 2.10 Å beneath it as cut"]}, "method": {"name": "r²SCAN on a slab", "program": "dft", "known_error": "In our r²SCAN tests, work functions were 0.2 eV too low on average and up to 0.7 (37 faces of 16 crystals), and five elements' mean surface energies within 21% of measurement; compounds' are untested."}, "notes": ["The surface stress is rough: in our test on one face of a metal, it went from 0.8 to 1.9 N/m with the mesh and the thickness.", "The cut breaks 17.6 La–Al (3.32 Å), 17.6 La–Ga (3.31 Å) and 5.9 La–Sc (3.63 Å) bonds per nm², for the two new faces together.", "The slab's two sides differ, so its energy and stress are their means, and any pair of numbers is in the order of the terminations.", "The slab is bare and stoichiometric. A learned potential (PET-OMat) chose its cut and starting positions, from which r²SCAN relaxed it, with its middle held. A reconstruction may have been missed, and no other thickness was tried."], "structure": {"cell": {"a": 4.44, "c": 7.254}, "sites": [["La", "1a", 0, 0, 0], ["Sc", "1b", 0, 0, 0.5], ["Ga", "2d", "1/3", "2/3", 0.2892], ["Al", "2d", "1/3", "2/3", 0.7101]], "relaxed_in": "r²SCAN", "starting_structure": "a calculated one from the Alexandria database", "slab": {"atoms": 12, "thickness_A": 14.5, "surface_cell": {"a": 4.44, "b": 4.44, "gamma": 120.0}}}, "values": {"mean_surface_energy_J_per_m2": 1.03, "work_function_eV": [3.81, 2.83], "mean_tensile_surface_stress_averaged_over_directions_N_per_m": 1.2, "outer_atoms_move_out_from_slab_middle_A": [{"Ga": -0.13, "Al": -0.02}, {"La": -0.12}]}, "ground_state": {"method": "r²SCAN", "program": "dft", "energy_above_hull_meV_per_atom": 65, "magnetic_order": "none"}, "run_times": {"this_property": ["The learned potential PET-OMat, first guess at the structure, which DFT may not use (6 atoms): 9 s on 4 vCPUs (AMD EPYC).", "The learned potential PET-OMat, screening and relaxations of candidate slabs, 3 runs (at most 112 atoms): from 31 s (1 face) to 3.2 min (12 faces) on 16 vCPUs (AMD EPYC), summing to 4.6 min.", "r²SCAN relaxation in a fixed cell, 5 runs (cell with vacuum): from 15 s (12 atoms, 81 k-points, 4 steps) to 1.7 min (30 atoms, 45 k-points, 6 steps) on 16 vCPUs, summing to 4.7 min.", "r²SCAN single point, 4 runs: from 20 s (6 atoms, 1,521 k-points) to 84 s (6 atoms, 1,820 k-points) on 4 vCPUs (Intel Xeon), summing to 3.7 min.", "r²SCAN single point, 6 runs: from 40 s (24 atoms, 104 k-points, cell with vacuum) to 2.0 min (30 atoms, 91 k-points, cell with vacuum) on 16 vCPUs, summing to 6.9 min.", "Together these used 4.6 vCPU-hours.", "These runs were for 5 cuts of its faces together."]}}